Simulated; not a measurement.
{"formula": "SrIn2O4", "space_group": "Fd-3m", "property": "phonon spectrum", "method": {"name": "harmonic phonons by finite displacements in r²SCAN", "program": "The DFT code for the forces and phonopy 4.13 for the interpolation, with our own scripts for the force constants and sums", "known_error": "In our tests of r²SCAN on insulators without moments, the highest optical frequency at Γ, without any longitudinal shift, was typically 1.3% from the measured one (91 crystals) and the entropy at 298 K 1.2% (62), with nine in ten within about 6 and 4%, but one soft polar mode was 30% too low."}, "notes": ["The force constants are from frozen waves at 3 distinct wavevectors, on a superlattice that is at least 13 Å across.", "The LO–TO splitting is from Born charges and ε∞ found by perturbation theory with r²SCAN.", "The sums over the modes are given whether or not the crystal survives to each temperature, and leave out anharmonicity and thermal expansion.", "An instability between the calculated wavevectors could be missed, as could a weak one to a uniform strain.", "The Debye temperature is that of a Debye spectrum with the same mean frequency, and can lie far from the usual one, which rests on the sound waves.", "The dispersion's lines are in the reciprocal axes of the conventional cell, and run from Γ up to the wave that doubles the primitive cell. A point with * is interpolated, which is least sure for the lowest branches, and can make a real mode imaginary. At ζ = 0 the longitudinal modes have their shift for that direction.", "The remaining notes are on the crystal's structure and ground state.", "The gap of an oxide of Zn, Cd, In or tetravalent Sn in r²SCAN is often half the real one."], "values": {"has_imaginary_modes": false, "highest_frequency_cm-1": 599, "optical_frequencies_at_gamma_cm-1": [98, 98, 98, 122, 122, 122, 143, 143, 143, 158, 158, 235, 235, 235, 242, 242, 242, 277, 299, 299, 324, 324, 324, 338, 338, 338, 414, 414, 414, 439, 439, 468, 468, 468, 500, 500, 500, 577, 599], "frequencies_at_zone_boundary_cm-1": {"L": [50, 50, 85, 85, 94, 119, 124, 124, 150, 150, 159, 167, 170, 170, 188, 217, 217, 254, 254, 255, 269, 305, 305, 308, 339, 339, 359, 359, 396, 422, 422, 425, 425, 467, 467, 480, 495, 495, 531, 533, 578, 591], "X": [57, 57, 89, 89, 126, 126, 133, 133, 136, 136, 159, 159, 169, 169, 202, 202, 225, 225, 260, 260, 294, 294, 302, 302, 336, 336, 385, 385, 398, 398, 437, 437, 460, 460, 469, 469, 492, 492, 531, 531, 578, 578]}, "dispersion_cm-1": {"(ζ, 0, 0)": {"ζ = 0": [0, 0, 0, 98, 98, 98, 122, 122, 123, 143, 143, 143, 158, 158, 235, 235, 240, 242, 242, 242, 277, 299, 299, 324, 324, 324, 338, 338, 414, 414, 414, 432, 439, 439, 468, 468, 500, 500, 500, 561, 577, 599], "ζ = 1/2*": [48, 48, 87, 89, 89, 109, 123, 134, 134, 137, 141, 141, 151, 181, 224, 224, 225, 247, 259, 263, 263, 278, 318, 318, 333, 337, 337, 356, 416, 424, 424, 429, 441, 444, 468, 468, 498, 498, 514, 550, 574, 593], "ζ = 1": [57, 57, 89, 89, 126, 126, 133, 133, 136, 136, 159, 159, 169, 169, 202, 202, 225, 225, 260, 260, 294, 294, 302, 302, 336, 336, 385, 385, 398, 398, 437, 437, 460, 460, 469, 469, 492, 492, 531, 531, 578, 578]}, "(ζ, ζ, 0)": {"ζ = 0": [0, 0, 0, 98, 98, 98, 122, 122, 123, 143, 143, 143, 158, 158, 235, 235, 240, 242, 242, 242, 277, 299, 299, 324, 324, 324, 338, 338, 414, 414, 414, 432, 439, 439, 468, 468, 500, 500, 500, 561, 577, 599], "ζ = 1/2*": [39, 73, 89, 96, 102, 118, 123, 126, 128, 139, 150, 153, 170, 191, 208, 209, 215, 250, 258, 265, 268, 291, 304, 307, 336, 342, 362, 364, 404, 415, 420, 425, 431, 468, 472, 481, 488, 496, 520, 549, 572, 590], "ζ = 1": [57, 57, 89, 89, 126, 126, 133, 133, 136, 136, 159, 159, 169, 169, 202, 202, 225, 225, 260, 260, 294, 294, 302, 302, 336, 336, 385, 385, 398, 398, 437, 437, 460, 460, 469, 469, 492, 492, 531, 531, 578, 578]}, "(ζ, ζ, ζ)": {"ζ = 0": [0, 0, 0, 98, 98, 98, 122, 122, 123, 143, 143, 143, 158, 158, 235, 235, 240, 242, 242, 242, 277, 299, 299, 324, 324, 324, 338, 338, 414, 414, 414, 432, 439, 439, 468, 468, 500, 500, 500, 561, 577, 599], "ζ = 1/4*": [30, 30, 85, 96, 98, 98, 127, 127, 131, 131, 135, 147, 170, 170, 226, 226, 227, 250, 250, 254, 265, 300, 300, 318, 336, 336, 343, 343, 400, 418, 418, 433, 433, 460, 468, 468, 498, 498, 508, 556, 576, 595], "ζ = 1/2": [50, 50, 85, 85, 94, 119, 124, 124, 150, 150, 159, 167, 170, 170, 188, 217, 217, 254, 254, 255, 269, 305, 305, 308, 339, 339, 359, 359, 396, 422, 422, 425, 425, 467, 467, 480, 495, 495, 531, 533, 578, 591]}}, "density_of_states": {"bin_width_cm-1": 40, "percent_of_modes": [1, 4, 9, 13, 7, 6, 8, 7, 7, 4, 11, 6, 7, 4, 5]}, "mean_frequency_cm-1": 295, "mean_frequency_by_element_cm-1": {"Sr": 155, "In": 168, "O": 394}, "debye_temperature_of_the_mean_frequency_K": 567, "widest_gap_cm-1": 11, "branch_groups": [{"branches": 40, "range_cm-1": [0, 561], "kinetic_energy_percent": {"O": 55, "In": 30, "Sr": 15}}, {"branches": 2, "range_cm-1": [572, 599], "kinetic_energy_percent": {"O": 97}}], "zero_point_energy_meV_per_atom": 54.9, "vibrational_free_energy_meV_per_atom": {"50 K": 55, "100 K": 53, "200 K": 41, "298 K": 22, "600 K": -77, "1000 K": -265}, "vibrational_entropy_J_per_K_mol_atoms": {"50 K": 1.8, "100 K": 6.3, "200 K": 15.4, "298 K": 23.0, "600 K": 38.6, "1000 K": 51.0}, "isochoric_heat_capacity_J_per_K_mol_atoms": {"50 K": 3.8, "100 K": 9.4, "200 K": 17.1, "298 K": 20.6, "600 K": 23.7, "1000 K": 24.5}, "isochoric_specific_heat_at_298_K_J_per_g_K": 0.378, "mean_on_site_force_constant_N_per_m": {"Sr": 162, "In": 241, "O": 160}, "rms_displacement_along_one_axis_at_298_K_Å": {"Sr": 0.087, "In": 0.078, "O": 0.091}, "rms_displacement_along_one_axis_at_0_K_Å": {"Sr": 0.04, "In": 0.034, "O": 0.057}}, "structure": {"origin_choice": 2, "cell": {"a": 9.471}, "sites": [["Sr", "8a", 0.125, 0.125, 0.125], ["In", "16d", 0.5, 0.5, 0.5], ["O", "32e", 0.2681, 0.2681, 0.2681]], "relaxed_in": "r²SCAN", "starting_structure": "a calculated one from the Alexandria database"}, "ground_state": {"method": "r²SCAN", "program": "dft", "energy_above_hull_meV_per_atom": 60, "magnetic_order": "none"}, "notes_on_the_results": {"notes": ["The optical frequencies at Γ are without the shift of the longitudinal modes, which takes none above the highest.", "The zone's boundary is listed only where a wave doubles the cell. The softest mode there has 66% of its kinetic energy on In, 18% on O and 16% on Sr, and moves the atoms mostly across the wavevector.", "The remaining notes are on the crystal's structure and ground state.", "The crystal lies 60 meV per atom above another structure of this formula, a measured one (COD 2002261) in space group Pnma."]}, "run_times": {"this_property": ["r²SCAN single point (14 atoms, 128 k-points): 7 s on 4 vCPUs (AMD EPYC).", "r²SCAN single point, 14 runs: from 13 s (14 atoms, 128 k-points) to 26 s (28 atoms, 64 k-points) on 16 vCPUs (AMD EPYC), summing to 4.7 min.", "r²SCAN DFPT permittivity and Born charges with their ground state (14 atoms, 4×4×4 k-mesh, further k-points of its own for the field's response): 14 s on 16 vCPUs (AMD EPYC).", "phonopy, phonon spectrum and thermal properties from given force constants (14 atoms): 3 s on 4 vCPUs (AMD EPYC).", "phonopy, phonon density of states from given force constants (14 atoms): 2 s on 4 vCPUs (AMD EPYC).", "phonopy, phonon dispersion from given force constants (14 atoms): 2 s on 4 vCPUs (AMD EPYC).", "Together these used 80 vCPU-minutes."]}}